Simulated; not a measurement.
{"formula": "BaIn2Se4", "space_group": "Fddd", "property": "point defect", "of": {"defect": "In on Ba's site", "site": ["Ba", "8a", 0.125, 0.125, 0.125]}, "method": {"name": "r²SCAN+rVV10 supercell at one k-point, searched from several starting structures in PBEsol, corrected for its size, and set against HSE06's band edges", "program": "VASP 6.6.1, with our DFT code for the band edges and the permittivity, and pydefect 0.10.1 for the correction"}, "notes": ["Charges from +1 to −1 were calculated, in a supercell of 56 atoms whose images lie 13.2 Å apart. There, at one mean-value k-point, away from Γ, VASP relaxed 15 defect structures with PBEsol, and then, with r²SCAN+rVV10, the best at each charge that the defect held. A relaxation stops, often at its first step in the second functional, once it is predicted to gain under 4 meV more in the first or 8 meV in the second, and that gain is counted. One that runs out of steps may have up to 50 meV left. The size correction (after Kumagai and Oba) uses a static permittivity of 8.0 to 10.6 by axis. Of three sites it is on the one that is lowest at a charge of +1, by 0.01 and 0.09 eV in PBEsol. Its other charges were started only there, and on another site its levels may differ.", "The remaining notes are on the crystal's structure and ground state.", "The gap in r²SCAN+rVV10 is typically 20 to 30% too narrow, by our tests."], "caution": "Some of these results are doubtful; see the notes after them.", "values": {"host_band_gap_eV": 2.67, "stable_charges": [1, 0, -1], "transition_levels": [{"charges": "+1/0", "above_valence_band_eV": 1.03, "below_conduction_band_eV": 1.64}, {"charges": "0/-1", "above_valence_band_eV": 1.31, "below_conduction_band_eV": 1.36}], "formation_energy_with_fermi_level_at_valence_band_top_eV": {"+1": -0.02, "0": 1.01, "-1": 2.32}, "formation_energy_with_fermi_level_in_mid_gap_eV": 0.99, "growth_for_these_energies": {"favours_the_defect": "most", "chemical_potentials_from_elements_at_0_K_eV": {"In": -0.56, "Ba": -4.64}, "in_equilibrium_with": ["solid In₂Se₃ (structure by analogy)", "solid InSe from the Materials Project"]}, "opposite_growth": {"chemical_potentials_from_elements_at_0_K_eV": {"In": -1.81, "Ba": -4.82}, "in_equilibrium_with": ["solid Ba₂In₂Se₅ from the Materials Project", "solid BaSe₃ from the Materials Project"], "adds_to_formation_energy_eV": 1.07}, "unpaired_electrons": {"+1": 0, "0": 1, "-1": 0}, "capture_of_a_carrier": {"charge_before": 0, "captures": "electron", "zero_phonon_line_eV": 1.36, "relaxation_energy_eV": 0.47, "mean_phonon_energy_meV": 14, "huang_rhys_factor": 32.4, "classical_barrier_to_nonradiative_capture_eV": 0.43, "emission_peak_if_radiative_eV": 0.9, "emission_width_at_300_K_eV": 0.37}}, "structure": {"origin_choice": 2, "cell": {"a": 13.639, "b": 22.529, "c": 22.768}, "sites": [["Ba", "8a", 0.125, 0.125, 0.125], ["Ba", "8b", 0.125, 0.125, 0.625], ["Ba", "16g", 0.125, 0.125, 0.3726], ["In", "32h", 0.0868, 0.3043, 0.2498], ["In", "32h", 0.1245, 0.2613, 0.7507], ["Se", "32h", 0.001, 0.25, 0.3372], ["Se", "32h", 0.0014, 0.2504, 0.6633], ["Se", "32h", 0.0043, 0.0927, 0.2488], ["Se", "32h", 0.0166, 0.0853, 0.7512]], "relaxed_in": "r²SCAN+rVV10", "starting_structure": "a calculated one from the Materials Project"}, "ground_state": {"method": "r²SCAN+rVV10", "program": "our DFT code", "energy_above_hull_meV_per_atom": 0, "magnetic_order": "none"}, "notes_on_the_results": {"notes": ["Aligned by the mean electrostatic potential, HSE06's valence-band top lies 0.27 eV below r²SCAN+rVV10's, and its conduction-band bottom 0.19 eV above r²SCAN+rVV10's, whose gap is 2.21 eV with the supercell's settings. Unless it is said below, a deep level stays put while those edges move, so its depth changes by that edge's shift.", "At a charge of +1, it has 6 Se at 2.70 to 3.43 Å, where Ba had 8 Se at 3.34 to 3.41 Å (of which 2 Se are now 4.21 Å away), and lies 0.9 Å off the site. At a charge of 0, with one unpaired electron and 46% of the atoms' spin on one In, it has 6 Se at 2.90 to 3.34 Å, where Ba had 8 Se at 3.34 to 3.41 Å (of which 2 Se are now 3.91 Å away), and lies 0.6 Å off the site. At a charge of −1, it has 8 Se at 3.29 to 3.45 Å, where Ba had 8 Se at 3.34 to 3.41 Å.", "At a charge of 0 the defect can capture an electron from the conduction-band bottom, which frees 1.36 eV. The atoms then move, by 7.7 amu^½ Å in mass-weighted distance, and give 0.47 eV to phonons, so the emission peaks at 0.90 eV. Of that relaxation, 0.10 eV is the correction for the cell's size, mostly for the ions' polarisation beyond it. The motion and its forces are only those within the cell. By the forces that set off that motion, the phonons' mean energy is 14 meV, and so the Huang–Rhys factor is 32. That makes the band 0.19 eV wide at half its height in the cold, and 0.37 eV at 300 K. The two states' parabolas cross 0.43 eV up, which is the classical barrier to capture without light. Any error in HSE06's gap passes into these energies. Stiff modes rule the phonons' mean energy, so the Huang–Rhys factor is a lower bound. In our tests in GaN, this method's emission peaks were 0.15 to 0.9 eV too low.", "With the Fermi level less than 0.02 eV above the valence-band top, or less than 0.35 eV below the conduction-band bottom, its energy is below zero, so it would form until it had pushed the Fermi level back.", "Only the nearest neighbours are listed, so longer bonds may be left out. HSE06 often makes so wide a gap too narrow, by a few tenths of an eV or, in the widest, by over 2 eV, so levels may lie further from one edge or both than is given, and one just inside the true gap may be missed. The edges' error also passes into the formation energies of charged states, and of those with a shallow or localised carrier."], "on_the_method": {"known_error": "This sort of defect wasn't checked systematically, but donors' levels deeper than 0.1 eV were 0.4 eV from measured ones on average, and anion vacancies' 0.6 eV; formation energies were 0.5 eV off for Schottky and Frenkel pairs, nearly all in halides, and a like calculation of neutral oxygen vacancies was 0.8 eV off."}}, "run_times": {"this_property": ["Our DFT code, r²SCAN single point, 2 runs (56 atoms): 13 s (9 k-points) and 30 s (3×3×3 k-mesh) on 16 vCPUs (AMD EPYC).", "Our DFT code, r²SCAN single point with band energies, 3 runs (56 atoms): from 22 s (9 k-points, bands at 4 k-points) to 35 s (3×3×3 k-mesh, bands at 4 k-points) on 16 vCPUs (AMD EPYC), summing to 90 s.", "Our DFT code, HSE06 single point (56 atoms, 3 k-points): 6.6 min on 32 vCPUs (AMD EPYC).", "Our DFT code, r²SCAN DFPT Γ-point phonons, permittivity and Born charges with their ground state (56 atoms, 2×2×2 k-mesh, further k-points of its own for the field's response): 9.4 min on 16 vCPUs (AMD EPYC).", "pydefect, finite-size charge corrections, 15 runs: 1 to 3 s each on 4 vCPUs (AMD EPYC), summing to 30 s.", "Its runs, timed or not, include those on the perfect crystal, and any on an element, but not those behind its hull of competing phases."]}}